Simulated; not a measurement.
{"formula": "CaVSbO6", "space_group": "P-31c", "property": "relaxed structure and formation energy", "method": {"name": "r²SCAN", "program": "dft", "known_error": "On oxides and halides in our tests, it missed measured formation enthalpies by 0.07 eV per atom and volumes by 1% on average. Its competing phases and elements may have used one too. Put on one zero, their energies agreed within 0.13 meV per atom in nine of ten, but about one magnetic run in fifty ended in another state."}, "notes": ["A learned potential took the relaxation's first steps, and DFT finished it. No distortion of lower symmetry was looked for, except any that an order of spins or orbitals brings, so the crystal may be unstable against one.", "The values with spin–orbit coupling rest on a further run, with no atom moved. All the others leave it out.", "The hull is built from a list of measured and predicted phases of these elements, in the same method. Most of those were relaxed by a learned potential and then loosely by DFT, which in a few left the potential's cell as it was.", "In our tests the cohesive energies of 22 transition metals missed by 0.4 eV per atom on average, and a compound carries its elements' errors in proportion.", "The formation energy is relative to fcc Ca, bcc V, rhombohedral Sb and O₂ molecules.", "Our list of phases has no other structure of this formula, so none was compared.", "In our tests on thirteen oxides of pentavalent V, the gap in r²SCAN was from 13% narrower than the measured one to 30% wider, and more often wider."], "structure": {"cell": {"a": 5.121, "c": 9.995}, "sites": [["Ca", "2b", 0, 0, 0], ["V", "2c", "1/3", "2/3", 0.25], ["Sb", "2d", "2/3", "1/3", 0.25], ["O", "12i", 0.0143, 0.3825, 0.1435]], "relaxed_in": "r²SCAN", "before_relaxation": {"source": "a calculated one from the Alexandria database", "space_group": "P-31c", "cell": {"a": 5.193, "c": 10.123}, "sites": [["Ca", "2b", 0, 0, 0], ["V", "2c", "1/3", "2/3", 0.25], ["Sb", "2d", "2/3", "1/3", 0.25], ["O", "12i", 0.0138, 0.3814, 0.1432]]}}, "values": {"formation_energy_eV_per_atom": -2.356, "energy_above_hull_meV_per_atom": 87, "cohesive_energy_eV_per_atom": 5.28, "band_gap_eV": 2.06, "gap_is_direct": false, "least_direct_gap_eV": 2.12, "density_g_per_cm3": 4.52, "volume_Å3_per_atom": 12.61, "magnetic_order": "none", "formation_energy_with_spin_orbit_eV_per_atom": -2.352, "band_gap_with_spin_orbit_eV": 2.06, "least_direct_gap_with_spin_orbit_eV": 2.11, "dimensions_of_bonding": 3, "is_polar": false, "nearest_neighbours_Å": {"V–O": 1.88, "Sb–O": 1.98, "Ca–O": 2.4}, "neighbours": {"Ca": "6 O at 2.40 Å [CaO₆ octahedron]", "V": "6 O at 1.88 Å [VO₆ octahedron, angles 83 to 96°]", "Sb": "6 O at 1.98 Å [SbO₆ octahedron, angles 78 to 96°]", "O": "1 V at 1.88 Å, 1 Sb at 1.98 Å (V–O–Sb 100°) and 1 Ca at 2.40 Å"}, "shortest_distances_of_other_pairs_Å": {"V–Sb": 2.96, "Ca–V": 3.87, "Ca–Sb": 3.87}, "lowest_mixture_of_other_formulas": [{"formula": "CaSb2O6", "space_group": "P-31m", "share_of_atoms": 0.5, "formation_energy_eV_per_atom": -2.07, "structure_is_from": "the Materials Project"}, {"formula": "CaV2O6", "space_group": "C2/m", "share_of_atoms": 0.5, "formation_energy_eV_per_atom": -2.817, "structure_is_from": "the Materials Project"}], "energy_above_that_mixture_meV_per_atom": 87}, "notes_on_the_results": {"notes": ["Through its 6 O, Ca shares corners with 6 V and 6 Sb. Through its 6 O, V shares edges with 3 Sb, and corners with 6 Ca. Through its 6 O, Sb shares edges with 3 V, and corners with 6 Ca.", "No moments survive from a start with parallel spins.", "The band gap is indirect, from a point near k = (0.29, 0.08, 0) to Γ. The least direct gap lies at Γ. Here k is in the reciprocal axes of the conventional cell."]}, "run_times": {"relaxation_and_ground_state": ["The learned potential PET-OMat, first guess at the structure, which DFT may not use (18 atoms): 15 s on 4 vCPUs (AMD EPYC).", "r²SCAN single point, 3 runs (18 atoms): from 10 s (32 k-points) to 15 s (256 k-points) on 4 vCPUs (AMD EPYC), summing to 38 s.", "r²SCAN relaxation (18 atoms, 48 k-points, 6 steps): 16 s on 4 vCPUs (AMD EPYC).", "r²SCAN single point with band energies (18 atoms, 48 k-points, bands at 51 k-points): 9 s on 16 vCPUs (AMD EPYC).", "r²SCAN single point with band energies (18 atoms, 48 k-points, bands at 36 k-points): 15 s on 4 vCPUs (AMD EPYC).", "r²SCAN+SOC single point with band energies (18 atoms, 32 k-points, bands at 11 k-points): 11 s on 16 vCPUs (AMD EPYC).", "Together these used 11 vCPU-minutes."]}}